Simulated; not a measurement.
{"formula": "AgMg2InSe4", "space_group": "Cm", "property": "point defect", "of": {"defect": "interstitial H"}, "method": {"name": "HSE06 supercell at one k-point, with the atoms held where r²SCAN+rVV10 left them after a search in PBEsol, and corrected for its size", "program": "VASP 6.6.1, with our DFT code for the band gap and the permittivities, and pydefect 0.10.1 for the correction", "known_error": "Hydrogen's levels were 0.09 eV from measured ones on average in eight semiconductors."}, "notes": ["Charges from +1 to −1 were calculated, in a supercell of 48 atoms whose images lie 10.1 Å apart. There, at one mean-value k-point, away from Γ, VASP relaxed twelve defect structures with PBEsol, and then, with r²SCAN+rVV10, the best at each charge that the defect held. A relaxation stops, often at its first step in the second functional, once it is predicted to gain under 4 meV more in the first or 8 meV in the second, and that gain is counted. One that runs out of steps may have up to 50 meV left. The size correction (after Kumagai and Oba) uses a static permittivity of 8.3 to 9.8 by axis.", "Only its likeliest places were calculated, so a lower one may have been missed. Only the nearest neighbours are listed, so longer bonds may be left out.", "A shallow level's depth isn't the hybrid's own, since the model takes its mass and permittivity from the study in r²SCAN.", "The remaining notes are on the crystal's structure and ground state.", "r²SCAN+rVV10 puts Cu's and Ag's filled d levels too high, so such a compound's gap is typically 0.6 to 1.1 eV too narrow, and can close."], "values": {"host_band_gap_eV": 1.16, "stable_charges": [1, 0], "transition_levels": [{"charges": "+1/0", "above_valence_band_eV": 1.13, "below_conduction_band_eV": 0.03, "kind": "shallow donor"}]}, "structure": {"cell": {"a": 15.444, "b": 4.238, "c": 7.34, "beta": 117.11}, "sites": [["Ag", "2a", 0, 0, 0], ["Mg", "2a", 0.2277, 0, 0.5757], ["Mg", "2a", 0.7388, 0, 0.0929], ["In", "2a", 0.4761, 0, 0.52], ["Se", "2a", 0.1876, 0, 0.2022], ["Se", "2a", 0.413, 0, 0.7843], ["Se", "2a", 0.6687, 0, 0.6945], ["Se", "2a", 0.9296, 0, 0.2799]], "relaxed_in": "r²SCAN+rVV10", "starting_structure": "a calculated one, made by putting other elements into a structure from the Materials Project or the Crystallography Open Database and relaxing it with the learned potential PET-OMat"}, "ground_state": {"method": "r²SCAN+rVV10", "program": "our DFT code", "energy_above_hull_meV_per_atom": 36, "magnetic_order": "none"}, "notes_on_the_results": {"notes": ["VASP then ran HSE06 on two of the defect's structures and on the perfect cell, with the atoms held. Those are the states that were stable in r²SCAN or might become so, and the hybrid hasn't tested any other charge. The valence-band top is the perfect cell's highest level, moved by r²SCAN's step from its k-point to the true top, and the gap of 1.2 eV is HSE06's by our DFT code.", "As the Fermi level rises through the gap, the defect's charge goes from +1 to 0. (+1/0) is shallow: no deeper state of its electron was found, and a hydrogen-like model with a calculated band mass of 0.16 free-electron masses binds it by roughly 0.027 eV. No negative state was found to be stable in the gap (though the crossing (+1/−1) lies only 0.01 eV inside the conduction band).", "Counting from the valence-band top, the study from r²SCAN+rVV10's energies, in the same gap, has (+1/−1) at 1.07 eV.", "At a charge of +1, it has 1 Se at 1.51 Å, and one Ag atom has moved 0.8 Å away from it."]}, "run_times": {"this_property": ["Our DFT code, r²SCAN single point, 2 runs (8 atoms): 10 s (48 k-points) and 22 s (200 k-points) on 4 vCPUs (AMD EPYC).", "Our DFT code, r²SCAN single point with band energies (8 atoms, 120 k-points, bands at 146 k-points): 12 s on 16 vCPUs (AMD EPYC).", "Our DFT code, r²SCAN single point with band energies (8 atoms, 120 k-points, bands at 21 k-points): 20 s on 4 vCPUs (AMD EPYC).", "Our DFT code, HSE06 single point with band energies (8 atoms, 80 k-points, bands at 1 k-point): 86 s on 16 vCPUs (AMD EPYC).", "Our DFT code, r²SCAN single point with band energies (8 atoms, 108 k-points, bands at 4 k-points): 17 s on 4 vCPUs (AMD EPYC).", "Our DFT code, r²SCAN DFPT Γ-point phonons, permittivity and Born charges with their ground state (8 atoms, 200 k-points, further k-points of its own for the field's response): 2.0 min on 16 vCPUs (AMD EPYC).", "pydefect, finite-size charge corrections, 17 runs: 2 to 4 s each on 4 vCPUs (AMD EPYC), summing to 42 s.", "Its runs, timed or not, include those on the perfect crystal, and the semilocal search for the defect's structures."]}}